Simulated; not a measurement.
{"formula": "Mn2FeSn", "space_group": "Imm2", "property": "altermagnetism and spin splitting", "method": {"name": "r²SCAN", "program": "dft", "known_error": "Its classing of a given order agreed with a second analysis for all 137 antiferromagnets in our tests, so it is as sure as the calculated order and structure."}, "notes": ["These values belong to the calculated collinear order, which may well not be the real one, and another order would have others.", "The values leave out spin–orbit coupling.", "The remaining notes are on the crystal's structure and ground state.", "r²SCAN puts the magnetic metals Cr, Fe and Co too low in energy beside many of their compounds, so one that has been made can seem unstable, most of all where that element is among its competing phases.", "r²SCAN can give a metal moments that are too large, or that the real one lacks, and can choose the wrong order.", "r²SCAN's large moments on Mn made several metals' volumes over 5% too large in our tests."], "structure": {"cell": {"a": 3.843, "b": 4.097, "c": 7.793}, "sites": [["Mn", "2a", 0, 0, 0], ["Mn", "2b", 0, 0.5, 0.2537], ["Fe", "2a", 0, 0, 0.5073], ["Sn", "2b", 0, 0.5, 0.7519]], "relaxed_in": "r²SCAN", "starting_structure": "a calculated one from the Alexandria database"}, "values": {"is_altermagnet": false, "largest_spin_moment_within_a_sphere_μB": 3.73}, "ground_state": {"method": "r²SCAN", "program": "dft", "energy_above_hull_meV_per_atom": 58, "magnetic_order": "antiferromagnetic"}, "notes_on_the_results": {"notes": ["In the calculated order, spins are opposed in all of the Mn1–Mn2 pairs at 2.72 Å and in none of the Fe–Mn1 pairs at 2.81 Å. An element's sites are numbered as they come in the structure. The real crystal's pattern can be another.", "It isn't an altermagnet, since a translation takes one spin's atoms to the other's, which makes the two spins' bands the same at every k-point. None of the orders that were searched is one.", "The remaining notes are on the crystal's structure and ground state.", "The crystal's relaxation began in space group F-43m with 4 atoms in the primitive cell, and didn't keep that symmetry."]}}